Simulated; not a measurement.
{"formula": "Pr4SmN5", "space_group": "I4", "property": "refractive index and optical absorption", "method": {"name": "r²SCAN by independent particles, moved to HSE06's gap, without excitons, local fields, phonons or spin–orbit coupling", "program": "our DFT code", "known_error": "We have no test with 4f electrons held in the core, and in our tests on 54 other crystals with direct gaps over 1.2 eV, it missed the refractive index measured below the gap by 3% on average."}, "notes": ["The onsets share the error of HSE06's gap. In our tests on six semiconductors with 4f electrons in the core, HSE06's gap was narrower than the measured one, mostly an edge of absorption, by 0.35 eV on average and by up to 0.6.", "Coordinates of k are in the reciprocal axes of the conventional cell.", "The remaining notes are on the crystal's structure and ground state.", "Pr and Sm are calculated as trivalent, with their 4f electrons held in the core, so those moments and levels are left out. Their PAW files are pslibrary's, regenerated with an added f projector that was set by agreement with VASP.", "Sm's empty 4f level may really lie below the conduction band, and narrow the gap."], "caution": "Some of these results are doubtful; see the notes after them.", "structure": {"cell": {"a": 8.171, "c": 5.227}, "sites": [["Pr", "8c", 0.1006, 0.2992, 0], ["Sm", "2a", 0, 0, 0.4965], ["N", "2a", 0, 0, 0.0303], ["N", "8c", 0.0983, 0.2955, 0.5193]], "relaxed_in": "r²SCAN", "starting_structure": "a calculated one from the Alexandria database"}, "values": {"refractive_index_at_long_wavelengths": 3.39, "electronic_permittivity": 11.5, "refractive_index_at_589_nm": 2.99, "refractive_index_at_589_nm_by_polarisation": {"across c": 2.89, "along c": 3.19}, "birefringence_at_long_wavelengths": 0.509, "birefringence_at_589_nm": 0.295, "abbe_number": null, "onset_of_direct_absorption_at_1_per_μm_eV": 0.7, "onset_above_band_gap_eV": 0.01, "onset_of_direct_absorption_at_10_per_μm_eV": 1.32, "direct_absorption_at_589_nm_per_μm": 26, "efficiency_of_an_ideal_solar_cell_0.5_μm_thick_by_direct_absorption_percent": 22.6}, "ground_state": {"method": "r²SCAN", "program": "our DFT code", "energy_above_hull_meV_per_atom": 5, "magnetic_order_without_4f_moments": "none"}, "notes_on_the_results": {"notes": ["Every transition is moved up by 0.49 eV, which makes the least direct gap 0.70 eV, as in HSE06. That is also its band gap, to within 0.02 eV.", "The transition across r²SCAN's least direct gap, at the zone-boundary point k = (1, 0, 0), is allowed: its Kane energy 2|p|²/m is 2.31 eV, as a mean over polarisations (3.5 across c and 0.00 along c). That is summed over the 2 transitions within about 0.03 eV of the lowest.", "Some polarisation reaches 1 per μm at 0.70 eV, and at 1.29 eV all of them do, a spread of 0.59 eV. By axis, it is first reached at 0.70 eV across c and 1.29 eV along c.", "Up to 8 eV, the mean ε₂, smoothed by 0.1 eV, has a peak of 7.5 at 1.9 eV.", "Light of 589 nm lies above the direct gap, so the index there is the real part of a complex one, which we haven't tested and which can change fast with the wavelength. The mean index doesn't rise from 656 nm to 486, where it is 3.24 and 2.73, so it has no Abbe number.", "Sunlight (AM1.5G) offers 61.1 mA/cm² above the band gap of 0.68 eV, of which a film 500 nm thick on a mirror, with no reflection at its front, absorbs 60.4. With only the radiative loss of a perfect absorber with that gap, a film's efficiency would be 22.6%. That is as uncertain as the absorption near the edge.", "The shift exceeds the gap that it corrects, so the strength of the absorption near the edge is uncertain. The 4f electrons of Pr and Sm are held in the core, so every transition from or to them is missing, and the real crystal can absorb light below these onsets.", "The remaining notes are on the crystal's structure and ground state.", "In r²SCAN, a gap as narrow as this crystal's is often half the real one, or less."]}, "run_times": {"this_property": ["Our DFT code, HSE06 single point with band energies, 2 runs (10 atoms, 5×5×5 k-mesh): 2.0 min (bands at 3 k-points) and 7.0 min (bands at 6 k-points) on 16 vCPUs (Intel Xeon).", "Our DFT code, r²SCAN single point with independent-particle optics, 2 runs (10 atoms, 180 k-points): 19 s (1 k-point for the optics, 38 empty bands) and 21 min (61 empty bands, k·p interpolation between the k-points) on 4 vCPUs (Intel Xeon).", "Together these used 3.8 vCPU-hours."]}}